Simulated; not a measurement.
{"material": "P4/mmm TiAlN₂(001) [rock salt (100)] on P6₃/mmc AuSn(10-10)", "family": "joints between two conductors", "design": {"substrate": "AuSn", "film": "TiAlN2", "fit": 1}, "method": "One abrupt interface between two stoichiometric slabs in vacuum, at 0 K, with the film strained to the substrate. Indices are on the axes of each space group's standard setting. Each crystal was relaxed beforehand in r²SCAN+rVV10 in VASP. The learned potential PET-MAD ranked its faces and endings, and with D3 chose the arrangement, and but for magnetic metals and some other magnets set the film's thinning and inner displacements and each slab's far face, which DFT holds as they are. r²SCAN+rVV10 in our DFT code (PAW, 480 eV, dipole correction) relaxed up to 6 Å on each side of the interface, and the same atoms of each slab alone, for up to three pairs of endings. The values are those of the pair with the highest work of separation less the cost of its two cuts, which is the potential's less what the bare slabs gain in DFT.", "check_against_measurements": {"summary": "The works were compared with published values for 30 pairs. The 6 pairs of solid elements, whose values rest on estimated surface energies, were 0.27 J/m² off (root mean square), but the 24 of a metal on a carbide, nitride or boride, mostly measured as liquid drops and then raised by 28% (the median by which the solid metals' calculated surface energies exceed their liquids' measured surface tensions), were 1.3 J/m² too high on average, and their differences hardly beat predicting none (1.15 against 1.26 J/m²). The work functions of 41 faces, nearly all of elements, were 0.31 eV off, and 0.11 eV too low on average. Works between other compounds, and the distance, are unchecked. About a fifth of the library was added after this comparison: most of its magnets, ordered alloys and semimetals, every crystal of over 24 atoms, and those with Pr, Nd or a noble gas.", "properties": {"work of separation": {"bar": "missed, with an error in a change of 1.18 J/m², against a bar of 0.45 and 1.44 for predicting no change", "least_change_taken_as_resolved": "1.45 J/m²"}, "contact potential": {"bar": "missed, with an error in a change of 0.41 eV, against a bar of 0.30 and 0.82 for predicting no change", "least_change_taken_as_resolved": "0.45 eV"}}}, "warnings": ["Under this face, TiAlN₂'s ordered cell has planes with unlike shares of Al and Ti, where a random alloy's are alike. So its bare levels and the values belong to this ordering and ending, and needn't be the alloy's.", "TiAlN₂ is a small ordered cell, which stands for a crystal whose mixed atoms are usually disordered.", "Nothing tests how far the two crystals would react in time, or whether this interface could be grown. Other faces, endings or oxygen contents can give very different values."], "substrate": {"formula": "AuSn", "space_group": "P6_3/mmc", "lattice_lengths_A": [4.334, 4.334, 5.586], "face": "(10-10)", "cells_in_the_ending": 1, "outer_planes_before_relaxing": "Sn, Au₂ at 1.3 Å, Sn at 2.5 Å", "on_the_relaxed_bare_face": "each element's outermost atom lies at a depth of 0.0 Å for Sn and 1.2 Å for Au", "bare_work_function_eV": 4.37}, "film": {"formula": "TiAlN2", "space_group": "P4/mmm", "lattice_lengths_A": [2.923, 2.923, 4.207], "face": "(001)", "cells_in_the_ending": 1, "outer_planes_before_relaxing": "TiN, AlN at 2.1 Å", "on_the_relaxed_bare_face": "each element's outermost atom lies at a depth of 0.0 Å for N, 0.1 Å for Ti and 2.1 Å for Al", "note": "The lattice lengths are the unstrained crystal's, and the bare levels the strained film's.", "bare_work_function_eV": 1.59}, "fit": "6 cells of TiAlN₂(001) on 2 of AuSn(10-10), with [100] along [0001], in 48.4 Å² and 104 atoms; the film is strained by −1.2% and −4.5% in the plane and +2.6% along its normal", "values": {"work_of_separation_J_per_m2": 1.65, "shortest_distance_across_A": 2.7, "contact_potential_eV": -2.78}, "standard_errors": {}, "definitions": {"work_of_separation_J_per_m2": "The energy to part the interface into two relaxed slabs, with the film still strained.", "shortest_distance_across_A": "The shortest distance between an atom of the substrate and one of the film.", "contact_potential_eV": "The film's work function less the substrate's, on the bare faces that join."}, "search": ["the learned potential PET-MAD, with D3's dispersion, relaxed 32 placings of 2 pairs of endings, and has a work of separation of 1.52 J/m² for this one", "AuSn ends, before relaxing and in one cell of its face, in Sn, Au₂ at 1.3 Å, Sn at 2.5 Å", "TiAlN₂ ends, before relaxing and in one cell of its face, in TiN, AlN at 2.1 Å", "TiAlN₂'s indices are on its ordered cell's axes, and its (001) is the (100) face of its parent rock salt"], "other_endings": ["in the same DFT with TiAlN₂ ending in AlN, TiN at 2.1 Å, which ranks 0.68 J/m² behind: contact potential −2.01 eV and work of separation 0.97 J/m², with a bare work function of 2.36 eV for TiAlN₂ and Al–Au nearest across (its joined cell's furthest atom, of Au, moved 0.72 Å)"], "bonding": "shortest distance across 2.70 Å (Ti–Au, the film's atom first); contacts within 1.17 times their covalent radii and 0.7 Å of both atoms' shortest: Ti–Au 10.3 per nm² at 2.70–3.25 Å, Ti–Sn 12.4 per nm² at 2.91–3.20 Å", "structure": {"cell_A": [[0.0, 5.586, 0.0], [-8.669, 0.0, 0.0], [0.0, 0.0, 40.32]], "symbols": "Sn Au Au Sn Sn Au Au Sn Sn Au Au Sn Sn Au Au Sn Sn Au Au Sn Sn Au Au Sn Sn Au Au Sn Sn Au Au Sn Al N Ti N Al N Ti N Al N Ti N Al N Ti N Al N Ti N Al N Ti N Al N Ti N Al N Ti N Al N Ti N Al N Ti N Al N Ti N Al N Ti N Al N Ti N Al N Ti N Al N Ti N Al N Ti N Al N Ti N Al N Ti N", "substrate_atoms": 32, "positions_from_the_learned_potential_A": [[-4.31, 1.4, 6.95], [-2.15, 5.58, 8.1], [-2.15, 2.8, 8.09], [-8.65, 4.19, 9.2], [-2.17, 1.4, 10.59], [-4.33, 0.0, 11.74], [-4.33, 2.79, 11.74], [-2.17, 4.19, 12.99], [-4.33, 1.4, 14.25], [-2.23, 5.56, 15.47], [-2.19, 2.76, 15.48], [-8.67, 4.25, 16.54], [-2.28, 1.22, 18.0], [-4.32, 5.5, 19.61], [-4.32, 2.65, 19.34], [-2.04, 3.97, 20.12], [-8.65, 1.4, 6.95], [-6.48, 5.58, 8.1], [-6.48, 2.8, 8.09], [-4.32, 4.19, 9.2], [-6.5, 1.4, 10.59], [-8.67, 0.0, 11.74], [-8.67, 2.79, 11.74], [-6.5, 4.19, 12.99], [-8.67, 1.4, 14.25], [-6.44, 5.56, 15.47], [-6.48, 2.76, 15.48], [-4.33, 4.12, 16.82], [-6.37, 1.22, 18.0], [-8.66, 0.02, 19.25], [-8.66, 2.69, 18.74], [-6.61, 3.97, 20.11], [-8.64, 4.11, 33.29], [-7.2, 5.51, 33.37], [-7.19, 5.5, 31.17], [-8.64, 4.11, 31.17], [-8.64, 4.11, 29.04], [-7.19, 5.5, 29.04], [-7.19, 5.51, 26.9], [-8.64, 4.11, 26.93], [-8.64, 4.11, 24.77], [-7.2, 5.51, 24.8], [-7.2, 5.49, 22.6], [-8.64, 4.11, 22.81], [-5.75, 4.11, 33.29], [-4.31, 5.51, 33.37], [-4.3, 5.5, 31.17], [-5.75, 4.11, 31.17], [-5.75, 4.11, 29.04], [-4.3, 5.5, 29.04], [-4.3, 5.51, 26.9], [-5.75, 4.11, 26.93], [-5.74, 4.12, 24.77], [-4.31, 5.52, 24.81], [-4.31, 5.5, 22.57], [-5.72, 4.11, 22.82], [-2.86, 4.11, 33.29], [-1.42, 5.51, 33.37], [-1.41, 5.5, 31.17], [-2.86, 4.11, 31.17], [-2.86, 4.11, 29.04], [-1.41, 5.5, 29.04], [-1.41, 5.51, 26.9], [-2.86, 4.11, 26.93], [-2.87, 4.12, 24.77], [-1.41, 5.51, 24.8], [-1.41, 5.49, 22.6], [-2.89, 4.11, 22.82], [-8.64, 1.32, 33.29], [-7.2, 2.71, 33.37], [-7.19, 2.71, 31.17], [-8.64, 1.31, 31.17], [-8.64, 1.32, 29.04], [-7.19, 2.71, 29.04], [-7.19, 2.71, 26.9], [-8.64, 1.31, 26.94], [-8.64, 1.31, 24.74], [-7.19, 2.7, 24.81], [-7.2, 2.72, 22.65], [-8.64, 1.32, 22.69], [-5.75, 1.32, 33.29], [-4.31, 2.71, 33.37], [-4.3, 2.71, 31.17], [-5.75, 1.31, 31.17], [-5.75, 1.32, 29.04], [-4.3, 2.71, 29.04], [-4.3, 2.71, 26.9], [-5.75, 1.31, 26.94], [-5.75, 1.31, 24.74], [-4.31, 2.7, 24.8], [-4.31, 2.71, 22.63], [-5.76, 1.31, 22.73], [-2.86, 1.32, 33.29], [-1.42, 2.71, 33.37], [-1.41, 2.71, 31.17], [-2.86, 1.31, 31.17], [-2.86, 1.32, 29.04], [-1.41, 2.71, 29.04], [-1.41, 2.71, 26.9], [-2.86, 1.31, 26.94], [-2.86, 1.31, 24.74], [-1.42, 2.7, 24.81], [-1.41, 2.72, 22.65], [-2.85, 1.31, 22.73]], "relaxed_positions_A": [[-4.31, 1.4, 6.95], [-2.15, 5.58, 8.1], [-2.15, 2.8, 8.09], [-8.65, 4.19, 9.2], [-2.17, 1.4, 10.59], [-4.33, 0.0, 11.74], [-4.33, 2.79, 11.74], [-2.17, 4.19, 12.99], [-4.33, 1.4, 14.25], [-2.15, 5.63, 15.48], [-2.25, 2.82, 15.49], [-8.67, 4.08, 16.55], [-2.23, 1.72, 18.07], [-4.32, 5.79, 19.11], [-4.33, 2.9, 19.98], [-2.02, 4.55, 20.01], [-8.65, 1.4, 6.95], [-6.48, 5.58, 8.1], [-6.48, 2.8, 8.09], [-4.32, 4.19, 9.2], [-6.5, 1.4, 10.59], [-8.67, 0.0, 11.74], [-8.67, 2.79, 11.74], [-6.5, 4.19, 12.99], [-8.67, 1.4, 14.25], [-6.52, 5.63, 15.48], [-6.42, 2.82, 15.49], [-4.33, 4.3, 16.75], [-6.42, 1.72, 18.07], [-8.66, 0.15, 18.62], [-8.66, 2.63, 19.79], [-6.62, 4.56, 20.01], [-8.65, 4.06, 33.46], [-7.21, 5.45, 33.54], [-7.2, 5.45, 31.34], [-8.65, 4.06, 31.34], [-8.65, 4.06, 29.21], [-7.2, 5.45, 29.21], [-7.2, 5.46, 27.02], [-8.65, 4.06, 27.09], [-8.65, 4.02, 24.79], [-7.21, 5.46, 24.9], [-7.18, 5.45, 22.72], [-8.65, 4.03, 22.82], [-5.76, 4.06, 33.46], [-4.32, 5.45, 33.54], [-4.31, 5.45, 31.34], [-5.76, 4.06, 31.34], [-5.76, 4.06, 29.21], [-4.31, 5.45, 29.21], [-4.31, 5.46, 27.03], [-5.76, 4.06, 27.09], [-5.74, 4.06, 24.81], [-4.31, 5.46, 25.0], [-4.31, 5.4, 22.06], [-5.72, 4.07, 22.89], [-2.87, 4.06, 33.46], [-1.43, 5.45, 33.54], [-1.42, 5.45, 31.34], [-2.87, 4.06, 31.34], [-2.87, 4.06, 29.21], [-1.42, 5.45, 29.21], [-1.42, 5.46, 27.02], [-2.87, 4.06, 27.09], [-2.89, 4.06, 24.81], [-1.41, 5.46, 24.9], [-1.45, 5.45, 22.72], [-2.9, 4.07, 22.89], [-8.65, 1.27, 33.46], [-7.21, 2.66, 33.54], [-7.2, 2.66, 31.34], [-8.65, 1.26, 31.34], [-8.65, 1.26, 29.21], [-7.2, 2.66, 29.21], [-7.2, 2.66, 27.02], [-8.65, 1.27, 27.11], [-8.65, 1.31, 24.76], [-7.19, 2.65, 24.95], [-7.21, 2.71, 22.25], [-8.65, 1.3, 22.75], [-5.76, 1.27, 33.46], [-4.32, 2.66, 33.54], [-4.31, 2.66, 31.34], [-5.76, 1.26, 31.34], [-5.76, 1.26, 29.21], [-4.31, 2.66, 29.21], [-4.31, 2.65, 27.03], [-5.76, 1.26, 27.12], [-5.75, 1.26, 24.76], [-4.31, 2.64, 24.92], [-4.31, 2.66, 22.67], [-5.75, 1.25, 22.76], [-2.87, 1.27, 33.46], [-1.43, 2.66, 33.54], [-1.42, 2.66, 31.34], [-2.87, 1.26, 31.34], [-2.87, 1.26, 29.21], [-1.42, 2.66, 29.21], [-1.42, 2.66, 27.02], [-2.87, 1.26, 27.12], [-2.88, 1.26, 24.76], [-1.44, 2.65, 24.94], [-1.41, 2.71, 22.26], [-2.88, 1.25, 22.76]], "largest_force_eV_per_A": 0.032}, "run_times": ["structure search with the learned potential PET-MAD and D3 (104 atoms): 193 s on 16 vCPUs (AMD EPYC).", "r²SCAN+rVV10 relaxation of a slab in our DFT code, 5 runs (32 to 104 atoms): 28 to 830 s each on 16 vCPUs (AMD EPYC, Intel Xeon).", "r²SCAN+rVV10 single point of a slab in our DFT code, 5 runs (32 to 104 atoms): 43 to 641 s each on 16 vCPUs (AMD EPYC, Intel Xeon)."]}